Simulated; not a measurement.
{"formula": "Cu2Cr2O7", "space_group": "Fdd2", "property": "effective masses", "method": {"name": "r²SCAN+U without spin–orbit coupling or phonons, as the bare bands' conductivity masses, averaged over each edge's carriers at 300 K", "program": "The DFT code and BoltzTraP2 26.3.1", "known_error": "We have no test on magnets, whose masses depend strongly on the functional and the U."}, "notes": ["A carrier's mass is the harmonic mean over directions.", "The distance to the next band is the least at one k-point, among the states within 0.1 eV of the edge.", "A density-of-states mass is that of one band with both spins which would hold as many carriers.", "The moments are held in their order, which a real crystal may have lost at 300 K. Another order, even of nearly the same energy, can halve or double a heavy mass.", "These masses can depend strongly on the U, and with the same U two codes differed by a quarter in one of our tests. Real carriers in such a crystal may hop as small polarons, which are left out.", "Coordinates of k are in the reciprocal axes of the conventional cell.", "The remaining notes are on the crystal's structure and ground state.", "r²SCAN binds monovalent Cu in oxides too weakly against divalent Cu and the metal, by about 0.1 eV for each Cu atom in our test against measurement. So it makes Cu₂O unstable against CuO and Cu, though the real one is stable.", "r²SCAN+U can choose the wrong magnetic order, or give one to a crystal that really has none."], "caution": "Some of these results are doubtful; see the notes after them.", "values": {"electron_mass_mₑ": 2.8, "electron_masses_by_direction_mₑ": {"along c": 1.8, "along a": 2.4, "along b": 9.4}, "electron_density_of_states_mass_mₑ": 4.8, "effective_density_of_conduction_states_at_300_K_per_cm3": 2.6e+20, "conduction_bottom_at": "near k = (0.64, 0.01, 0.41)", "distance_to_the_next_conduction_band_of_its_spin_eV": 0.04, "distance_to_the_conduction_bottom_of_the_other_spin_eV": 1.25, "hole_mass_mₑ": 2.1, "hole_masses_by_direction_mₑ": {"along a": 1.1, "along c": 2.5, "along b": 11}, "hole_density_of_states_mass_mₑ": 3.1, "effective_density_of_valence_states_at_300_K_per_cm3": 1.4e+20, "valence_top_at": "near k = (1, 1, 0.14)", "distance_to_the_next_valence_band_of_its_spin_eV": 0.0, "distance_to_the_valence_top_of_the_other_spin_eV": 0.7}, "structure": {"cell": {"a": 8.219, "b": 20.317, "c": 6.427}, "sites": [["Cu", "16b", 0.1058, 0.0826, 0], ["Cr", "16b", 0.0957, 0.3017, 0.7408], ["O", "8a", 0, 0, 0.4073], ["O", "16b", 0.0719, 0.3531, 0.5292], ["O", "16b", 0.0665, 0.2446, 0.2747], ["O", "16b", 0.0855, 0.0898, 0.7018]], "relaxed_in": "r²SCAN+U (U = 1 eV on Cr)", "starting_structure": "a guess, made by putting other elements into another crystal's structure, and relaxing or resizing it with learned potentials"}, "ground_state": {"method": "r²SCAN+U", "program": "dft", "energy_above_hull_meV_per_atom": 56, "magnetic_order": "ferrimagnetic"}, "notes_on_the_results": {"notes": ["HSE06 puts the conduction bottom at Γ, so the electrons' masses may differ from these.", "The gap of these bands, 0.16 eV, is well under HSE06's, 2.05, but HSE06 can overstate the gaps of such compounds, so either may be the nearer.", "The real crystal may be a metal, without these band edges.", "The remaining notes are on the crystal's structure and ground state.", "Another structure of this formula, one built by analogy in space group P-1, lies 21 meV per atom below the crystal.", "The crystal has moments on Cu, which has no U, and in our tests on such compounds so narrow a gap in r²SCAN+U was typically a seventh of HSE06's."]}, "run_times": {"this_property": ["r²SCAN+U single point with band energies, 7 runs (22 atoms, 147 k-points, spin-polarised): from 26 s (bands at 2 k-points) to 2.4 min (bands at 320 k-points) on 16 vCPUs (AMD EPYC), summing to 8.9 min.", "BoltzTraP2, band interpolation and Boltzmann transport (22 atoms, 7 bands, 604 irreducible k-points): 18 s on 4 vCPUs (AMD EPYC).", "Together these used 2.4 vCPU-hours."]}}